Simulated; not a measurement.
{"series": "A molecule breaks one of a surface atom's bonds (the etchant: H₂O; the proton's relay: none; the surface: amorphous Si₃N₄ with 4.3 NH₂ and 4.3 NH per nm²; the site: 3; the bond: to *N (a back bond); the atom's bonds to the solid: 3)", "what_changes": "the atom's end groups", "about": "These values are gathered from the members' own records, and the series may have further members that aren't given here. A pair of members is compared in the methods that have both. The methods disagree on it if two put it in opposite orders, each by more than any stated margin, and it's otherwise too close to tell if one is within that margin. Signs are counted likewise. A percentage is null where the mean size is within the margin. Agreement between methods doesn't show that they're right.", "quantities": [{"quantity": "the barrier from the lowest earlier minimum on the surface to the saddle, in eV"}, {"quantity": "the largest rise on the whole way from the reactants to the products, any desorption included, in eV"}, {"quantity": "the saddle's energy from the gas, in eV"}, {"quantity": "the adsorption energy, in eV", "methods_and_checks": [{"for": ["(NH₂)", "(OH)"], "about": "Plane-wave PAW DFT on slabs in VASP 6.6.1, with no zero-point terms. A learned potential proposed the structures, r²SCAN+rVV10 converged them, and any other method is a single point on those. Where 17 saddles from the same search were set against experiments, mostly for small molecules on silicon and metals, r²SCAN+rVV10's energy from the gas was off by 0.38 eV on average (70% of their mean size), and too low in 16. Against seven measured activation energies of eliminations from silanes, halodisilanes and germanes in the gas, r²SCAN+rVV10 with zero-point terms was off by 0.18 eV on average (8%), and missed our mark on the changes between like reactions (0.28 eV off, or about 100% of their mean size). On those molecules ωB97M-V (7%) and CCSD(T) (5%) met our marks. The highest step of one atom's removal didn't predict the measured activation energies of eight whole etches of Si and SiO₂, and missed our mark. Three of those, all by halogens or their atoms, had a stage for which no path to a stable product was found, and the other five were off by 0.8 eV on average (about 80%). These checks, and any counts of repeated searches, are from calculations in our DFT code, another code. The quickest 26 of 28 steps that were searched afresh in both codes had the same sort of outcome, though in one a search found only a part of the path. Their r²SCAN+rVV10 barriers and other energies differed by a mean 0.018 eV (under 2%), and by at most 0.05 eV but for two reaction energies (0.13 and 0.28 eV), whose searches probably found different products. The other 2 weren't compared. RPBE has no dispersion term, so can put a state that dispersion binds, as it does a large adsorbed molecule, far too high. The methods' agreement is therefore also counted without it."}, {"for": ["F"], "about": "Plane-wave PAW DFT on slabs in VASP 6.6.1, with no zero-point terms. A learned potential proposed the structures, r²SCAN+rVV10 converged them, and any other method is a single point on those. Where 17 saddles from the same search were set against experiments, mostly for small molecules on silicon and metals, r²SCAN+rVV10's energy from the gas was off by 0.38 eV on average (70% of their mean size), and too low in 16. Against seven measured activation energies of eliminations from silanes, halodisilanes and germanes in the gas, r²SCAN+rVV10 with zero-point terms was off by 0.18 eV on average (8%), and missed our mark on the changes between like reactions (0.28 eV off, or about 100% of their mean size). On those molecules ωB97M-V (7%) and CCSD(T) (5%) met our marks. The highest step of one atom's removal didn't predict the measured activation energies of eight whole etches of Si and SiO₂, and missed our mark. Three of those, all by halogens or their atoms, had a stage for which no path to a stable product was found, and the other five were off by 0.8 eV on average (about 80%). These checks, and any counts of repeated searches, are from calculations in our DFT code, another code. The quickest 26 of 28 steps that were searched afresh in both codes had the same sort of outcome, though in one a search found only a part of the path. Their r²SCAN+rVV10 barriers and other energies differed by a mean 0.018 eV (under 2%), and by at most 0.05 eV but for two reaction energies (0.13 and 0.28 eV), whose searches probably found different products. The other 2 weren't compared. RPBE has no dispersion term, so can put a state that dispersion binds, as it does a large adsorbed molecule, far too high. The methods' agreement is therefore also counted without it. A value “on a cluster” is a hybrid's on the slab, corrected to the named method on a cluster that is cut from it, and so isn't independent of that hybrid's."}], "agreement": {"margin": 0.03, "all methods but RPBE and CCSD(T) on a cluster and ωB97M-V on a cluster": {"on_each_pair's_order": {"agree": 2, "disagree": 0, "too_close_to_tell": 1}}, "all methods": {"on_each_pair's_order": {"agree": 2, "disagree": 0, "too_close_to_tell": 1}}, "HSE06-D3(BJ) against r²SCAN+rVV10": {"on_each_pair's_order": {"agree": 2, "disagree": 0, "too_close_to_tell": 1}, "mean_difference": 0.0433, "mean_absolute_difference_as_percent_of_the_mean_size": 6.2}, "rev-vdW-DF2 against r²SCAN+rVV10": {"on_each_pair's_order": {"agree": 2, "disagree": 0, "too_close_to_tell": 1}, "mean_difference": 0.06, "mean_absolute_difference_as_percent_of_the_mean_size": 8.6}, "RPBE against r²SCAN+rVV10": {"on_each_pair's_order": {"agree": 2, "disagree": 0, "too_close_to_tell": 1}, "mean_difference": 0.52, "mean_absolute_difference_as_percent_of_the_mean_size": 74.3}}}, {"quantity": "the reaction energy, in eV", "methods_and_checks": [{"for": ["(NH₂)", "(OH)"], "about": "Plane-wave PAW DFT on slabs in VASP 6.6.1, with no zero-point terms. A learned potential proposed the structures, r²SCAN+rVV10 converged them, and any other method is a single point on those. Where 17 saddles from the same search were set against experiments, mostly for small molecules on silicon and metals, r²SCAN+rVV10's energy from the gas was off by 0.38 eV on average (70% of their mean size), and too low in 16. Against seven measured activation energies of eliminations from silanes, halodisilanes and germanes in the gas, r²SCAN+rVV10 with zero-point terms was off by 0.18 eV on average (8%), and missed our mark on the changes between like reactions (0.28 eV off, or about 100% of their mean size). On those molecules ωB97M-V (7%) and CCSD(T) (5%) met our marks. The highest step of one atom's removal didn't predict the measured activation energies of eight whole etches of Si and SiO₂, and missed our mark. Three of those, all by halogens or their atoms, had a stage for which no path to a stable product was found, and the other five were off by 0.8 eV on average (about 80%). These checks, and any counts of repeated searches, are from calculations in our DFT code, another code. The quickest 26 of 28 steps that were searched afresh in both codes had the same sort of outcome, though in one a search found only a part of the path. Their r²SCAN+rVV10 barriers and other energies differed by a mean 0.018 eV (under 2%), and by at most 0.05 eV but for two reaction energies (0.13 and 0.28 eV), whose searches probably found different products. The other 2 weren't compared. RPBE has no dispersion term, so can put a state that dispersion binds, as it does a large adsorbed molecule, far too high. The methods' agreement is therefore also counted without it."}, {"for": ["F"], "about": "Plane-wave PAW DFT on slabs in VASP 6.6.1, with no zero-point terms. A learned potential proposed the structures, r²SCAN+rVV10 converged them, and any other method is a single point on those. Where 17 saddles from the same search were set against experiments, mostly for small molecules on silicon and metals, r²SCAN+rVV10's energy from the gas was off by 0.38 eV on average (70% of their mean size), and too low in 16. Against seven measured activation energies of eliminations from silanes, halodisilanes and germanes in the gas, r²SCAN+rVV10 with zero-point terms was off by 0.18 eV on average (8%), and missed our mark on the changes between like reactions (0.28 eV off, or about 100% of their mean size). On those molecules ωB97M-V (7%) and CCSD(T) (5%) met our marks. The highest step of one atom's removal didn't predict the measured activation energies of eight whole etches of Si and SiO₂, and missed our mark. Three of those, all by halogens or their atoms, had a stage for which no path to a stable product was found, and the other five were off by 0.8 eV on average (about 80%). These checks, and any counts of repeated searches, are from calculations in our DFT code, another code. The quickest 26 of 28 steps that were searched afresh in both codes had the same sort of outcome, though in one a search found only a part of the path. Their r²SCAN+rVV10 barriers and other energies differed by a mean 0.018 eV (under 2%), and by at most 0.05 eV but for two reaction energies (0.13 and 0.28 eV), whose searches probably found different products. The other 2 weren't compared. RPBE has no dispersion term, so can put a state that dispersion binds, as it does a large adsorbed molecule, far too high. The methods' agreement is therefore also counted without it. A value “on a cluster” is a hybrid's on the slab, corrected to the named method on a cluster that is cut from it, and so isn't independent of that hybrid's."}], "agreement": {"margin": 0.03, "all methods but RPBE and CCSD(T) on a cluster and ωB97M-V on a cluster": {"on_each_pair's_order": {"agree": 0, "disagree": 0, "too_close_to_tell": 3}}, "all methods": {"on_each_pair's_order": {"agree": 0, "disagree": 0, "too_close_to_tell": 3}}, "HSE06-D3(BJ) against r²SCAN+rVV10": {"on_each_pair's_order": {"agree": 0, "disagree": 0, "too_close_to_tell": 3}, "mean_difference": 0.133, "mean_absolute_difference_as_percent_of_the_mean_size": 16.9}, "rev-vdW-DF2 against r²SCAN+rVV10": {"on_each_pair's_order": {"agree": 0, "disagree": 0, "too_close_to_tell": 3}, "mean_difference": 0.16, "mean_absolute_difference_as_percent_of_the_mean_size": 20.3}, "RPBE against r²SCAN+rVV10": {"on_each_pair's_order": {"agree": 0, "disagree": 0, "too_close_to_tell": 3}, "mean_difference": 0.727, "mean_absolute_difference_as_percent_of_the_mean_size": 92.0}}}]}